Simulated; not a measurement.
{"formula": "CrRh2Te4", "space_group": "C2/m", "property": "altermagnetism and spin splitting", "method": {"name": "r²SCAN", "program": "dft", "known_error": "Its classing of a given order agreed with a second analysis for all 137 antiferromagnets in our tests, so it is as sure as the calculated order and structure."}, "notes": ["The values leave out spin–orbit coupling.", "The remaining notes are on the crystal's structure and ground state.", "A non-collinear magnetic order, of which none was calculated, may be lower.", "r²SCAN can give a metal moments that are too large, or that the real one lacks, and can choose the wrong order."], "values": {"is_altermagnet": false, "largest_spin_moment_within_a_sphere_μB": 3.55}, "structure": {"cell": {"a": 13.429, "b": 4.037, "c": 7.032, "beta": 120.97}, "sites": [["Cr", "2a", 0, 0, 0], ["Rh", "4i", 0.2529, 0, 0.2632], ["Te", "4i", 0.1334, 0, 0.4688], ["Te", "4i", 0.3666, 0, 0.0344]], "relaxed_in": "r²SCAN", "starting_structure": "a calculated one from the Materials Project"}, "ground_state": {"method": "r²SCAN", "program": "dft", "energy_above_hull_meV_per_atom": 12, "magnetic_order": "antiferromagnetic"}, "notes_on_the_results": {"notes": ["In the calculated order, spins are parallel out to 4.04 Å, and opposed in all of the Cr–Cr pairs at 7.01 Å and in all at 7.03 Å. The real crystal's pattern can be another.", "It isn't an altermagnet, since a translation takes one spin's atoms to the other's, which makes the two spins' bands the same at every k-point. None of the orders that were searched is one."]}}